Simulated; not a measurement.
{"step": "O–H → H on another O, sought towards the channel's middle, in a cell of charge +1", "site": "one of the stack's own O atoms", "place": "4.0 Å into the amorphous InGa₃Zn₂O₈ from interface 1, amorphous InGa₃Zn₂O₈ under amorphous Al₂O₃", "stack": "amorphous Al₂O₃ on amorphous InGa₃Zn₂O₈", "series": ["a proton's hop in amorphous InGa₃Zn₂O₈, towards the channel's middle, in a stack of amorphous Al₂O₃ on amorphous InGa₃Zn₂O₈, by its depth at interface 1, amorphous InGa₃Zn₂O₈ under amorphous Al₂O₃"], "model": "The clean cell has 270 atoms and is 11.0 × 11.0 Å in the plane. It repeats 14 Å of amorphous InGa₃Zn₂O₈ and 11 Å of amorphous Al₂O₃, with no vacuum. The periodic stack has 14 Å of amorphous InGa₃Zn₂O₈ and 11 Å of amorphous Al₂O₃, with two abrupt interfaces and no hydrogen. Both glasses were melted and quenched together, with walls to keep their cations from mixing, on the learned potential NEP89, and then annealed on the learned potential PET-MAD, while a restraint kept the layers from polarising along the normal. This one was chosen from 8 that r²SCAN relaxed, by their energies, gaps, built-in fields and odd coordinations. It was quenched as InGaZnO₄, and Ga then replaced half of the In, evenly in depth and on the sites with fewer neighbours. r²SCAN aged it by keeping whichever of 1022 local disturbances lowered it, and relaxed its atoms and its period at a fixed area. The glass rearranged on that replacement, with atoms moving by up to 2.2 Å, so a site may have other neighbours than in the InGaZnO₄ stack. It is one model of many possible local structures.", "method": "Plane-wave PAW DFT in our DFT code, with waves that fade out about a cutoff of 510 eV and end at 561, the one k-point (¼, ¼, ¼) and 0.01 eV of Gaussian smearing. A model of springs sketched routes for this step, with its possible partners and the sides from which they meet. A learned potential followed those, and proposed 3 routes. The meta-GGA r²SCAN took a single point at each one's top, and relaxed the ends of each, with all atoms free in a fixed lattice. It ran a climbing-image nudged elastic band of five inner images on 2 of them, and the one with about the lowest top is given, with a preference for the named bonds and for low ends. The screened hybrid HSE06 then relaxed that route's ends and band again. The values in the double range-separated hybrid HISS are single points on HSE06's structures. A charge's periodic images are removed by this study's own solution of Komsa and Pasquarello's model for layered dielectrics. A band edge is the bulk's in the same functional, lined up by the potential in its layer. Every functional's start, top and end were solved with a search for lower electronic states. This is one step at one site of one model, and another mechanism can be lower. The energies have no vibrations, tunnelling or temperature.", "known_errors": "Against 10 measured activation energies of H₂'s reaction with dangling bonds and of the H's loss, with zero-point terms, HSE06 was 0.35 eV off on average (16% of their size). That missed our marks, but beat predicting no change between like cases. The others' mean misses were: HISS 0.36 eV (17%), r²SCAN 0.39 eV (18%). At the Si and Ge of a channel, its barriers counted from H₂ in the gas were on average 0.33 eV too low (21%), and its energies to free an H atom 0.48 eV too high (18%). Some of the measured barriers count from H₂ dissolved in the oxide, which could move that first error by 0.1 eV (6%) either way. Those are all in Si, SiGe, SiC or SiO₂, and no other material's, passivant's or step's energy was checked. In 162 cases drawn at random, a wider search from another seed found a top over 0.1 eV lower in r²SCAN for 11, by up to 1.05 eV (65% of its barrier). In 124 cases, VASP's r²SCAN barrier on the same structures differed by 0.01 eV on average (0.9%).", "notes": ["In r²SCAN another route's end, with the products placed otherwise, lies 0.43 eV under this one's, so the barrier from there is that much higher.", "The two paths differ in whether Ga34–O195, Zn42–O195 and Ga29–O104 change, so some of the functionals' spread may come from that."], "conventions": "The reaction energy is the end's less the start's. Each is this route's own local minimum, with the reactants or the products side by side, and their lowest form can lie well under it. Atoms keep their numbers in the clean stack, but for added ones and the site's own H, which follow those, and z runs across the layers. Each near atom is given in one periodic image, so a bond may cross the cell's edge. An IAO charge is an atom's charge in our DFT code's intrinsic atomic orbitals. This thin cell's gap is wider than the bulk's, so it can hold a carrier on atoms that it would leave in a thick layer.", "bonds_in_HSE06": {"broken": ["Ga24–O132", "Ga32–O135", "Ga34–O195", "O266–H271"], "formed": ["Ga10–O74", "Ga34–O135", "Zn42–O195", "O132–H271"]}, "barrier_eV": {"HSE06": 0.05, "HISS": 0.07, "r²SCAN": 0.03}, "reverse_barrier_eV": {"HSE06": 0.53, "HISS": 0.67, "r²SCAN": 0.42}, "reaction_energy_eV": {"HSE06": -0.48, "HISS": -0.61, "r²SCAN": -0.38}, "agreement_of_the_functionals": {"spread_of_the_barrier": "0.04 eV, where HSE06's barrier is 0.05 eV", "all_give_the_reaction_energy_one_sign": true}, "paths": {"HSE06": {"distance_along_it_angstrom": [0.0, 0.71, 1.25, 1.89, 2.54, 3.02, 3.6], "uncorrected_energy_eV": [0.0, 0.05, -0.07, -0.29, -0.3, -0.33, -0.43], "lengths_angstrom": {"Ga10–O74": [2.71, 2.58, 2.48, 2.32, 2.33, 2.3, 2.27], "Ga24–O132": [2.1, 2.51, 2.85, 3.2, 3.27, 3.3, 3.19], "Ga32–O135": [2.19, 2.19, 2.2, 2.23, 2.57, 2.71, 2.74], "Ga34–O135": [2.7, 2.69, 2.67, 2.61, 2.15, 1.95, 1.91], "Ga34–O195": [1.9, 1.92, 1.94, 1.95, 2.18, 2.57, 2.73], "Zn42–O195": [2.57, 2.59, 2.59, 2.57, 2.36, 2.21, 2.16], "O132–H271": [2.88, 2.39, 1.85, 1.4, 1.37, 1.23, 1.01], "O266–H271": [0.98, 0.97, 0.98, 1.05, 1.06, 1.15, 1.48]}}, "r²SCAN": {"distance_along_it_angstrom": [0.0, 0.6, 1.09, 1.53, 2.06, 2.39, 2.85], "uncorrected_energy_eV": [0.0, 0.04, -0.06, -0.23, -0.28, -0.29, -0.35], "lengths_angstrom": {"Ga10–O74": [2.64, 2.53, 2.45, 2.34, 2.29, 2.26, 2.25], "Ga24–O132": [2.12, 2.45, 2.76, 3.05, 3.22, 3.27, 3.18], "Ga29–O104": [2.62, 2.38, 2.32, 2.22, 2.18, 2.21, 2.3], "Ga32–O135": [2.2, 2.23, 2.23, 2.26, 2.51, 2.65, 2.66], "Ga34–O135": [2.61, 2.57, 2.55, 2.5, 2.2, 2.09, 2.08], "O132–H271": [2.8, 2.32, 1.85, 1.5, 1.39, 1.2, 1.02], "O266–H271": [0.99, 0.97, 0.98, 1.03, 1.06, 1.19, 1.47]}}}, "hydrogen's_vibrations_in_r²SCAN": {"moving_atoms_with_all_others_held": ["H271"], "harmonic_modes_per_cm": {"start": [730, 1082, 3217], "top": [405, 956, 3480], "end": [1004, 1347, 2477]}, "note": "The top's unstable mode needs atoms that are held here, so it isn't among these, and the top's zero-point term keeps a mode too many.", "zero_point_energy_to_add_eV": {"barrier": {"H": -0.012, "D": -0.008}, "reverse_barrier": {"H": 0.001, "D": 0.001}, "reaction_energy": {"H": -0.012, "D": -0.009}}}, "rates": {"about": "Estimates as (kT/h) exp(−barrier/kT), with any zero-point term above, and with no entropy or tunnelling. They are for atoms that already lie as at that end, so the supply of a reactant isn't in them. A barrier under 0.15 eV has none, nor has a path with no top between its ends, or an end that is held or that lies over a dip. The isotope ratio is from the harmonic partition functions of the modes above. An error of 0.1 eV is a factor of 18 at 125 °C, and of 6 at 400 °C.", "reverse at 125 °C": {"log10_per_second": {"HSE06": 6.2, "HISS": 4.4, "r²SCAN": 7.6}, "spread_in_decades": 3.2, "rate_over_that_with_D_for_every_moving_H": 0.9}, "reverse at 400 °C": {"log10_per_second": {"HSE06": 9.2, "HISS": 8.1, "r²SCAN": 10.0}, "spread_in_decades": 1.9, "rate_over_that_with_D_for_every_moving_H": 0.9}}, "electrons_in_HSE06": {"gap of amorphous InGa₃Zn₂O₈, eV": 2.86, "start": {"iao_charges": {"H271": 0.35, "O132": -0.94, "O266": -0.71}}, "top": {"iao_charges": {"H271": 0.36, "O132": -0.97, "O266": -0.69}}, "end": {"iao_charges": {"H271": 0.35, "O132": -0.86, "O266": -0.81}}}, "ends_in_HSE06": {"start": [{"atom": "H271", "bonds_angstrom": {"O266": 0.981}}, {"atom": "O132", "bonds_angstrom": {"Ga10": 1.964, "Zn41": 2.07, "Ga24": 2.098, "In38": 2.229}, "bond_angles_degrees": [92.4, 94.2, 101.6, 106.5, 123.0, 128.8]}, {"atom": "O266", "bonds_angstrom": {"H271": 0.981, "Ga3": 1.917, "Ga6": 1.956}, "bond_angles_degrees": [92.5, 109.7, 130.6]}], "end": [{"atom": "H271", "bonds_angstrom": {"O132": 1.013}}, {"atom": "O132", "bonds_angstrom": {"H271": 1.013, "Ga10": 1.923, "Zn41": 2.148}, "bond_angles_degrees": [78.2, 118.8, 121.0]}, {"atom": "O266", "bonds_angstrom": {"Ga3": 1.813, "Ga6": 1.821}, "bond_angles_degrees": [132.5]}]}, "near_atoms_in_HSE06_angstrom": {"start": {"H271": [-0.22, -0.13, 0.16], "O266": [0.75, -0.21, 0.33], "O103": [-1.9, 0.47, 0.62], "Zn41": [-1.43, 0.42, -1.49], "Ga3": [0.51, -0.16, 2.23], "O132": [0.13, 1.66, -2.07], "Ga6": [1.5, -1.6, -0.82], "O258": [-0.61, -1.21, -2.2], "O246": [-0.46, -1.8, 2.23], "In38": [2.17, 1.53, -1.18], "O224": [2.13, -0.38, -2.06], "O85": [0.42, -3.05, -0.26], "Ga12": [-1.78, 1.83, 1.93], "O138": [2.15, 0.48, 2.59], "Zn50": [0.74, -0.53, -3.41], "Ga10": [-0.22, 3.4, -1.23], "O74": [-1.04, 3.37, 1.35], "O104": [1.44, 3.35, -0.31], "O241": [3.7, 0.98, 0.08], "O248": [-2.92, 0.81, -2.6], "O81": [-2.06, 3.16, -1.06], "Ga24": [0.53, 2.47, -3.96], "O195": [1.08, 0.82, -4.69], "O263": [0.45, 4.04, -2.93], "Zn42": [-1.31, 0.78, -5.64], "Ga34": [1.55, 0.92, -6.53], "Ga32": [-0.6, 0.95, -8.94], "O135": [1.56, 0.81, -9.23]}, "top, those over 0.1 Å from the start": {"H271": [0.0, 0.0, 0.0], "O266": [0.88, -0.22, 0.34], "Zn41": [-1.49, 0.37, -1.43], "O132": [0.1, 1.58, -1.79], "O104": [1.56, 3.44, -0.41], "Ga24": [0.62, 2.54, -4.04]}, "end, those over 0.1 Å from the start": {"H271": [0.29, 0.86, -0.47], "O266": [0.97, -0.19, 0.32], "O103": [-2.05, 0.51, 0.71], "Zn41": [-1.62, 0.11, -1.2], "Ga3": [0.53, -0.11, 2.07], "O132": [0.05, 1.46, -1.25], "Ga6": [1.62, -1.54, -0.72], "O258": [-0.71, -1.27, -2.21], "In38": [2.36, 1.53, -1.21], "Zn50": [0.65, -0.51, -3.3], "Ga10": [-0.2, 3.34, -0.92], "O74": [-0.94, 3.36, 1.23], "O104": [1.66, 3.43, -0.38], "O241": [3.79, 1.02, 0.13], "O248": [-2.86, 0.76, -2.52], "O81": [-2.09, 3.31, -1.12], "Ga24": [0.58, 2.57, -4.19], "O195": [0.81, 0.83, -4.61], "O263": [0.47, 3.7, -2.77], "Zn42": [-1.14, 0.73, -5.54], "Ga34": [1.62, 0.9, -7.22], "Ga32": [-0.88, 0.91, -8.91], "O135": [1.84, 0.75, -9.11]}}, "other_routes_in_r²SCAN": ["Its top lies 0.33 eV under the given one's, and in it O132–H271 doesn't change as named."], "run_times": ["r²SCAN relaxation in our DFT code (270 atoms): 85 s on 16 vCPUs (AMD EPYC).", "r²SCAN single point with a search for lower states in our DFT code, 4 runs (270 to 271 atoms): 137 to 218 s each on 16 vCPUs (AMD EPYC).", "sketches of the reaction's routes from a model of springs: 5 s on 2 vCPUs (AMD EPYC).", "searches for saddles and their ends with a learned potential, and not DFT (271 atoms): 17 s on one shared H100.", "r²SCAN single point in our DFT code, 3 runs (271 atoms): 52 to 55 s each on 16 vCPUs (AMD EPYC).", "r²SCAN relaxation of a reaction's end in our DFT code, 6 runs (271 atoms): 117 to 145 s each on 16 vCPUs (AMD EPYC).", "r²SCAN elastic band in our DFT code, 2 runs (271 atoms): 550 to 779 s each on 16 vCPUs (AMD EPYC).", "HSE06 relaxation in our DFT code (270 atoms): 25 s on one H200.", "HSE06 single point with a search for lower states in our DFT code (270 atoms): 588 s on 32 vCPUs (AMD EPYC).", "HSE06 relaxation of a reaction's end in our DFT code, 2 runs (271 atoms): 20 to 23 s each on one H100.", "HSE06 elastic band in our DFT code (271 atoms): 90 s on one H100.", "HSE06 single point with a search for lower states in our DFT code, 2 runs (271 atoms): 37 to 38 s each on one H100.", "HSE06 single point with a search for lower states in our DFT code (271 atoms): 43 s on one H200.", "HISS single point with a search for lower states in our DFT code, 3 runs (271 atoms): 60 to 69 s each on one H100.", "HISS single point with a search for lower states in our DFT code (270 atoms): 559 s on 32 vCPUs (AMD EPYC).", "r²SCAN displacements of hydrogen in our DFT code, 3 runs (271 atoms): 188 to 243 s each on 16 vCPUs (AMD EPYC)."]}